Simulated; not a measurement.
{"formula": "Ga2GeS4", "space_group": "Cccm", "property": "band gap under pressure", "method": {"name": "r²SCAN, from cells of slightly less and more volume with the shape and atoms relaxed, at 0 K", "program": "dft", "known_error": "In our tests of r²SCAN on nine mostly stiff crystals without moments, the gap's dE/d ln V was on average 1.0 eV from the measured one and its dE/dP 7 meV per GPa, though a soft crystal's error per GPa can be many times that."}, "notes": ["The remaining notes are on the crystal's structure and ground state.", "The gap in r²SCAN is typically 20 to 30% too narrow, by our tests."], "caution": "Some of these results are doubtful; see the notes after them.", "structure": {"cell": {"a": 6.009, "b": 9.912, "c": 9.918}, "sites": [["Ge", "4a", 0, 0, 0.25], ["Ga", "8l", 0.002, 0.2682, 0], ["S", "8k", 0.25, 0.25, 0.1741], ["S", "8l", 0.2237, 0.9224, 0]], "relaxed_in": "r²SCAN", "starting_structure": "a guess, made by putting other elements into a known structure and scaling its cell"}, "values": {"gap_slope_with_pressure_meV_per_GPa": null, "gap_slope_with_log_volume_eV": null, "least_direct_gap_slope_with_log_volume_eV": -0.22, "hydrostatic_bulk_modulus_GPa": 45.3}, "ground_state": {"method": "r²SCAN", "program": "dft", "energy_above_hull_meV_per_atom": 135, "band_gap_eV": 2.29, "magnetic_order": "none"}, "notes_on_the_results": {"notes": ["With 2% less and more volume (steps of 0.02 in ln V), and the shape and atoms relaxed, the pressure changes by +0.95 and −0.86 GPa, which is a bulk modulus of 45.3 GPa. Each 1% of volume changes a by 0.18%, b by 0.45% and c by 0.37%.", "The r²SCAN gap changes by −26 meV when squeezed and by +18 meV when stretched. Those make no single slope. The squeezed side alone gives a dE/d ln V of 1.31 eV and the stretched side 0.90, and neither counts as a result.", "The least direct gap changes by +2 meV when squeezed and by −7 meV when stretched, so its dE/d ln V is −0.22 eV and its dE/dP is 4.9 meV per GPa. The two sides differ, so that slope is rough.", "A small strain leads to a lower energy, so the structure may be unstable, and these results are for it with its symmetry kept.", "A slope of under 1 eV in the volume is within the method's error, so even its sign is unsure.", "The remaining notes are on the crystal's structure and ground state.", "The crystal's relaxation moved far from the starting structure."]}, "run_times": {"this_property": ["r²SCAN relaxation in a fixed cell, 6 runs (14 atoms, 144 k-points): from 9 s (1 step) to 15 s (4 steps) on 16 vCPUs (AMD EPYC), summing to 73 s.", "r²SCAN single point with band energies, 3 runs (14 atoms, 32 k-points, bands at 57 k-points): 7 to 8 s each on 16 vCPUs (AMD EPYC), summing to 23 s.", "Together these used 26 vCPU-minutes."]}}